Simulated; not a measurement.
{"formula": "AgBiP2Se6", "space_group": "R-3", "property": "point defect", "of": {"defect": "Br on Se's site", "site": ["Se", "18f", 0.0009, 0.3746, 0.6274]}, "method": {"name": "HSE06 supercell at one k-point, with the atoms held where r²SCAN+rVV10 left them after a search in PBEsol, and corrected for its size", "program": "VASP 6.6.1, with our DFT code for the band gap and the permittivities, and pydefect 0.10.1 for the correction", "known_error": "Twenty donors' levels were 0.13 eV from measured ones on average, but the eight deeper than 0.1 eV were 0.3 off and the worst 1.2."}, "notes": ["Only the nearest neighbours are listed, so longer bonds may be left out.", "The remaining notes are on the crystal's structure and ground state.", "r²SCAN+rVV10 puts Cu's and Ag's filled d levels too high, so such a compound's gap is typically 0.6 to 1.1 eV too narrow, and can close.", "With spin–orbit coupling a gap in r²SCAN+rVV10 is usually too narrow, so it needn't be nearer the real one than the gap without."], "caution": "Some of these results are doubtful; see the notes after them.", "structure": {"cell": {"a": 6.665, "c": 40.044}, "sites": [["Ag", "6c", 0, 0, 0.0932], ["Bi", "6c", 0, 0, 0.4125], ["P", "6c", 0, 0, 0.2223], ["P", "6c", 0, 0, 0.2789], ["Se", "18f", 0.0009, 0.3746, 0.6274], ["Se", "18f", 0.0113, 0.6475, 0.8716]], "relaxed_in": "r²SCAN+rVV10", "starting_structure": "a measured one from the Crystallography Open Database"}, "values": {"host_band_gap_eV": 2.04}, "ground_state": {"method": "r²SCAN+rVV10", "program": "our DFT code", "energy_above_hull_meV_per_atom": 0, "magnetic_order": "none"}, "notes_on_the_results": {"notes": ["Charges from +3 to −1 were calculated, in a supercell of 60 atoms whose images lie 11.5 Å apart. There, at one mean-value k-point, away from Γ, VASP relaxed 16 defect structures with PBEsol, and then, with r²SCAN+rVV10, the best at each charge that the defect held. A relaxation stops, often at its first step in the second functional, once it is predicted to gain under 4 meV more in the first or 8 meV in the second, and that gain is counted. One that runs out of steps may have up to 50 meV left. The size correction (after Kumagai and Oba) uses a static permittivity taken as 8 to 25 by axis. In our DFT code's perturbation theory with r²SCAN a polar vibration is too near zero in frequency to fix the permittivity, and that vibration is taken as real and very soft. Of two sites it is on the one that is lowest at a charge of +1, by 0.15 eV in PBEsol. Its other charges were started only there, and on another site its levels may differ.", "VASP then ran HSE06 on two of the defect's structures and on the perfect cell, with the atoms held. Those are the states that were stable in r²SCAN or might become so, and the hybrid hasn't tested any other charge. The valence-band top is the perfect cell's highest level, moved by r²SCAN's step from its k-point to the true top, and the gap of 2.0 eV is HSE06's by our DFT code. These values leave out spin–orbit coupling, which narrows the ground state's gap by 0.36 eV.", "As the Fermi level rises through the gap, the defect's charge seems to go from +1 to −1. (+1/−1) isn't settled: at a charge of 0, the search for a trapped hole found only one that has at most a quarter of its orbital on any one atom, and whose depth this method can't give. Such a carrier can still be a small polaron that one atom shares with its neighbours. By r²SCAN or r²SCAN+rVV10, with the self-interaction taken out, most that we examined had over two thirds of their orbital on seven atoms. Whatever that state's energy, the charges +1 and −1 cross 1.00 eV above the valence-band top and 1.04 eV below the conduction-band bottom, so the acceptor level is at least that deep. The charge of +1 may not be stable at all, since the state at a charge of 0 may lie lower.", "Counting from the valence-band top, the study from r²SCAN+rVV10's energies, in the same gap, has (+1/−1) unsettled at 0.89 eV.", "At a charge of +1, it has 1 P at 2.29 Å, where Se had 1 P at 2.19 Å. At a charge of −1, it has 1 Bi at 2.73 Å, 1 P at 3.12 Å and 1 Ag at 3.22 Å, where Se had 1 P at 2.19 Å and 1 Ag at 3.01 Å, and lies 0.8 Å off the site.", "The remaining notes are on the crystal's structure and ground state.", "The ground state's band edges weren't searched for again with spin–orbit coupling, so its gap with that may be too wide."]}, "run_times": {"this_property": ["Our DFT code, r²SCAN single point (20 atoms, 25 k-points): 11 s on 4 vCPUs (AMD EPYC).", "Our DFT code, r²SCAN single point (20 atoms, 98 k-points): 10 s on 16 vCPUs (AMD EPYC).", "Our DFT code, r²SCAN single point with band energies, 3 runs (20 atoms, 25 k-points): from 8 s (bands at 19 k-points) to 10 s (bands at 41 k-points) on 16 vCPUs (AMD EPYC), summing to 27 s.", "Our DFT code, r²SCAN single point with band energies (20 atoms, 49 k-points, bands at 4 k-points): 20 s on 4 vCPUs (AMD EPYC).", "Our DFT code, HSE06 single point with band energies (20 atoms, 25 k-points, bands at 3 k-points): 3.7 min on 16 vCPUs (AMD EPYC).", "Our DFT code, r²SCAN DFPT Γ-point phonons, permittivity and Born charges with their ground state (20 atoms, 32 k-points, further k-points of its own for the field's response): 3.4 min on 16 vCPUs (AMD EPYC).", "pydefect, finite-size charge corrections, 48 runs: 2 to 3 s each on 4 vCPUs, summing to 1.9 min.", "Its runs, timed or not, include those on the perfect crystal, and the semilocal search for the defect's structures."]}}